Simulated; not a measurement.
{"formula": "TlRe3S4Cl2", "space_group": "P-1", "property": "band gap", "method": {"name": "HSE06, without phonons or spin–orbit coupling, but for the values that name the coupling", "program": "dft", "known_error": "We have no test on such crystals, and in our tests on other compounds of early transition metals HSE06 was usually wider than the measured gap, mostly an edge of absorption, by 0.4 to 1.0 eV."}, "notes": ["HSE06's band edges were sought on its k-mesh, at points where the ground state's bands lie at or near their edges, and where its own levels pointed to a narrower gap. So a place that symmetry doesn't fix is usually taken from those bands, and is only rough.", "The change that spin–orbit coupling makes to the gap is from HSE06 made self-consistent with it.", "In our tests on five halides of Tl or Pb, HSE06's gap with the coupling was 0.4 to 1.0 eV narrower than the measured one.", "Coordinates of k are in the reciprocal axes of the conventional cell."], "structure": {"cell": {"a": 6.361, "b": 8.745, "c": 16.317, "alpha": 94.76, "beta": 92.77, "gamma": 96.38}, "sites": [["Tl", "2i", 0.0342, 0.4927, 0.3527], ["Tl", "2i", 0.4558, -0.0026, 0.1677], ["Re", "2i", 0.0384, 0.3101, 0.9489], ["Re", "2i", 0.0775, 0.5943, 0.9078], ["Re", "2i", 0.2245, 0.9234, 0.5047], ["Re", "2i", 0.2752, 0.5256, 0.0397], ["Re", "2i", 0.429, 0.1076, 0.4124], ["Re", "2i", 0.4602, 0.1648, 0.5734], ["S", "2i", 0.1467, 0.1962, 0.4903], ["S", "2i", 0.1515, 0.6127, 0.1698], ["S", "2i", 0.2127, 0.8745, 0.3573], ["S", "2i", 0.2211, 0.2646, 0.0753], ["S", "2i", 0.2692, 0.9807, 0.6514], ["S", "2i", 0.2935, 0.7851, -0.0008], ["S", "2i", 0.3433, 0.6756, 0.5188], ["S", "2i", 0.3573, 0.4313, 0.8974], ["Cl", "2i", 0.0783, 0.0651, 0.8786], ["Cl", "2i", 0.1876, 0.7154, 0.7881], ["Cl", "2i", 0.3257, 0.243, 0.2981], ["Cl", "2i", 0.4116, 0.3761, 0.671]], "relaxed_in": "r²SCAN+rVV10", "starting_structure": "a calculated one from the Materials Project"}, "values": {"band_gap_eV": 2.47, "gap_type": "indirect", "valence_top_at": "zone-boundary point k = (0, 0.5, −0.5)", "conduction_bottom_at": "zone-boundary point k = (0.5, −0.5, 0)", "least_direct_gap_eV": 2.61, "least_direct_gap_at": "near k = (0, 0.33, −0.5)", "band_gap_with_spin_orbit_eV": 2.39, "least_direct_gap_with_spin_orbit_eV": 2.49}, "ground_state": {"method": "r²SCAN+rVV10", "program": "dft", "energy_above_hull_meV_per_atom": 0, "band_gap_eV": 1.89, "band_gap_with_spin_orbit_eV": 1.83, "magnetic_order": "none"}, "run_times": {"this_property": ["HSE06 single point with band energies, 2 runs (40 atoms): 20 s (6 k-points, bands at 3 k-points) and 93 s (8 k-points, bands at 5 k-points) on 32 vCPUs.", "HSE06+SOC single point with band energies (40 atoms, 6 k-points, bands at 3 k-points): 9.1 min on 32 vCPUs (Intel Xeon).", "Together these used 5.8 vCPU-hours."]}}